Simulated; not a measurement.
{"formula": "BaSc2(SeO3)4", "space_group": "P-1", "property": "elastic stiffness", "method": {"name": "r²SCAN, from the stresses under strains of about 1% with the atoms relaxed, at 0 K", "program": "dft", "known_error": "In our tests of r²SCAN on semiconductors and insulators without moments, the bulk modulus was typically 6% from the measured one (167 crystals), and the shear modulus 4%, mostly too high (57)."}, "notes": ["The constants are the independent ones, in Voigt's notation, with x along a and y in the plane of a and b.", "The first three moduli are a polycrystal's, as Hill's means of Reuss's and Voigt's bounds, and they give the sound speeds and the Debye temperature. The hydrostatic bulk modulus is a single crystal's, in the limit of zero pressure. The minimum conductivity is Cahill's estimate of what vibrations alone would carry in the same solid fully disordered, at high temperature, and isn't the crystal's.", "An elastically stable crystal can still have unstable vibrations.", "The remaining notes are on the crystal's structure and ground state.", "The gap in r²SCAN is typically 20 to 30% too narrow, by our tests."], "values": {"bulk_modulus_GPa": 42.6, "shear_modulus_GPa": 22.6, "young_modulus_GPa": 57.6, "poisson_ratio": 0.27, "elastically_stable": true, "elastic_constants_GPa": {"C11": 111, "C12": 24.3, "C13": 37.2, "C22": 54.3, "C23": 27.9, "C33": 85.9, "C44": 26.6, "C55": 21.5, "C66": 27.3, "C14": -2.0, "C15": 0.1, "C16": 4.7, "C24": 13.7, "C25": -2.9, "C26": -1.9, "C34": 12.2, "C35": 8.6, "C36": 8.4, "C45": 4.5, "C46": -3.6, "C56": 10.4}, "density_g_per_cm3": 4.05, "hydrostatic_bulk_modulus_GPa": 37.4, "bulk_modulus_bounds_GPa": [37.4, 47.8], "shear_modulus_bounds_GPa": [19.3, 25.9], "universal_anisotropy_index": 2.0, "bulk_over_shear_modulus": 1.89, "young_moduli_along_x_y_z_GPa": [87.6, 36.8, 59.0], "linear_compressibilities_along_x_y_z_per_TPa": [3.0, 17.0, 6.68], "longitudinal_sound_speed_km_per_s": 4.24, "transverse_sound_speed_km_per_s": 2.36, "mean_sound_speed_km_per_s": 2.63, "debye_temperature_K": 311, "minimum_lattice_thermal_conductivity_W_per_m_K": 0.79}, "structure": {"cell": {"a": 5.374, "b": 7.079, "c": 7.975, "alpha": 85.67, "beta": 89.52, "gamma": 85}, "sites": [["Ba", "1a", 0, 0, 0], ["Sc", "1b", 0, 0, 0.5], ["Sc", "1e", 0.5, 0.5, 0], ["Se", "2i", 0.0063, 0.5479, 0.735], ["Se", "2i", 0.4766, 0.1992, 0.687], ["O", "2i", 0.0231, 0.7119, 0.5721], ["O", "2i", 0.16, 0.6424, 0.8936], ["O", "2i", 0.2459, 0.9359, 0.2999], ["O", "2i", 0.2744, 0.03, 0.6782], ["O", "2i", 0.2976, 0.4155, 0.2095], ["O", "2i", 0.4368, 0.241, 0.895]], "relaxed_in": "r²SCAN", "starting_structure": "a calculated one from the Open Quantum Materials Database"}, "ground_state": {"method": "r²SCAN", "program": "dft", "energy_above_hull_meV_per_atom": 0, "magnetic_order": "none"}, "run_times": {"this_property": ["r²SCAN relaxation in a fixed cell for the elastic constants, 13 runs (19 atoms, 60 k-points): from 15 s (4 steps) to 23 s (5 steps) on 16 vCPUs (AMD EPYC), summing to 4.1 min."]}}